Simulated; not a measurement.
{"property": "adsorption energy", "adsorbate": "HBr", "adsorbate_name": "hydrogen bromide", "adsorbate_formula": "HBr", "surface": "bare rutile GeO₂(110)", "series": ["Adsorption of the hydrogen halides on bare rutile GeO₂(110), changing the halogen", "Adsorption of HBr on the bare (110) faces of rutile oxides, changing the metal"], "definition": "The energy of the slab with one adsorbate, less those of the relaxed clean slab and the free adsorbate, so that a negative one means binding. It has no zero-point, thermal or spin–orbit term.", "method": "Plane-wave PAW DFT, with a dipole correction and Gaussian smearing of 0.01 eV, extrapolated to none. r²SCAN+rVV10 relaxed the slabs at a cutoff of 570 eV with the Γ point. rev-vdW-DF2, RPBE-D3, HSE06-D3 and ωB97M-V are self-consistent single points on those structures, at 510 eV (570 for ωB97M-V). D3 is the dftd3 library's, with zero damping for RPBE and Becke–Johnson damping for HSE06. The free adsorbate is in a box, at Γ. The DFT code's cutoffs are the middle of a smooth edge, and its single points have its search for lower electronic states. The slab's runs have no spin, and that with the adsorbate was tested for a magnetic state.", "slab": "The slab was cut from the bulk crystal, with 4 trilayers, of which the lowest 2 are held. Its back is bare and relaxed. Its cell has 96 O and 48 Ge, and one adsorbate on one side, which is 0.93 per nm².", "search": "The learned potential PET-MAD with D3 proposed poses from 80 starts and 24 further moves, and a second search proposed other sites for a product. DFT took a few steps in 16 trials, and went on to relax 11. The search was for the whole molecule, and didn't look for its reactions, whose products may lie much lower. Starts were put in contact, so a barrier may lie between the gas and a structure here.", "known_errors": "Against 25 measured energies of small molecules on bare MgO, TiO₂ and ZnO, r²SCAN+rVV10 passed our check. It missed them by 0.12 eV on average (20% of their mean), always binding too strongly, and changes between like cases by 0.08 eV (23%). The other methods' errors in the energies were 9% in rev-vdW-DF2, 17% in RPBE-D3, 24% in HSE06-D3 and 19% in ωB97M-V. None of those adsorbates split or took the slab's atoms, so this case counts as unchecked. In 76 adsorptions of molecules on silicon and, less often, its oxide and nitride, mostly weak ones, the mean differences from our values corrected to CCSD(T) were 8% (0.05 eV) for r²SCAN+rVV10, 10% for rev-vdW-DF2, 12% for ωB97M-V, 15% for RPBE-D3 and 17% for HSE06-D3. In 70 random cases, two searches that were at least as thorough as this one differed by over 0.05 eV in five (by up to 1.2 eV, or about 50%), and in a sixth only one of them found a minimum with the molecule whole. So a lower structure is missed in a few per cent or more. In 25 cases, 1.3 to 2 times the area moved the energy by 0.02 eV on average (1%), and 0.19 at most. In 27 cases on nine crystalline faces, a slab half as thick again moved it by 0.01 eV on average (1%) and 0.08 at most, but on rutile TiO₂(110) the thickness moved it by up to 0.3 eV (12%).", "notes": ["Binding on this face changes with the number of layers. On the bare slab, split water is bound about 0.1 eV (7%) more weakly than with five or six."], "outcome": "No start stayed whole when DFT relaxed it, even one that began with no bond to the surface, so there is no value for the whole adsorbate. The rest is for the lowest product of those starts or of the same at other sites, which needn't be the lowest that there is.", "energy_of_that_product_eV": {"r²SCAN+rVV10": -1.92, "rev-vdW-DF2": -1.67, "RPBE-D3": -1.59, "HSE06-D3": -1.99, "ωB97M-V": -1.92}, "agreement": "The 5 functionals agree on the sign. They span 0.40 eV, or 21% of r²SCAN+rVV10's value.", "in_r²SCAN+rVV10": {"geometry": {"about": "A bond here is a distance within 0.4 Å of the sum of two covalent radii, or 0.3 Å with H.", "binding": "It is split into Br (bonded to the surface's Ge) and H (bonded to the surface's O). Within the adsorbate 1 Br–H bond opened.", "bonds_to_the_surface": {"adsorbate Br to surface Ge (which had bonds to 5 O)": {"ang": [2.4], "bond_index_ICOBI": [0.72]}, "adsorbate H to surface O (which had bonds to 2 Ge)": {"ang": [0.99], "bond_index_ICOBI": [0.71]}}, "hydrogen_bonds_ang": [{"surface O–H···Br": 2.3}], "height_of_its_lowest_Br_over_the_outermost_O_ang": 1.23, "largest_move_in_the_slab_but_for_H_ang": {"Ge": 0.29}, "shortest_distance_to_its_periodic_images_ang": 9.51}, "rVV10's_term_within_the_whole_eV": -0.24, "bader_charges_e": {"net_on_the_adsorbate's_atoms": 0.14, "at_its_closest_bonds_before_and_after": {"adsorbate Br": [-0.13, -0.48], "surface Ge (which had bonds to 5 O)": [2.53, 2.4], "adsorbate H": [0.13, 0.62], "surface O (which had bonds to 2 Ge)": [-1.23, -1.25]}}, "dipole_of_the_free_adsorbate_debye": 0.83, "shift_of_the_vacuum_level_on_adsorption_eV": -0.15, "structure": {"about": "In Å, from the slab's nearest atom, with z along the outward normal.", "cell_ang": [[10.619, 0.0, 0.0], [3.333, 10.083, 0.0], [0.0, 0.0, 29.0]], "adsorbate": ["Br 1.73 -2.40 1.22", "H 0.43 -0.60 0.66"], "nearest_atoms_of_the_slab": ["O 0.00 0.00 0.00", "Ge 1.82 -2.52 -1.18", "Ge 1.23 0.88 -1.19", "Ge -1.22 -0.89 -1.19", "O 2.32 -0.68 -1.28", "O -0.08 -2.41 -1.28", "O -2.32 -1.67 -0.03", "O 2.32 1.68 -0.03", "O 1.29 -4.33 -1.23", "O 3.71 -2.58 -1.23", "O -0.02 0.03 -2.41", "O 3.62 -5.02 -0.01", "O 0.02 2.40 -1.17", "O -2.28 0.73 -1.17"]}}, "orbital_levels_from_the_vacuum_eV": {"about": "A thin slab's edges differ from a thick crystal's, and may be those of either face. An empty level within 1.2 eV of the vacuum is left out.", "r²SCAN+rVV10": {"clean_slab_over_the_whole_zone": {"highest_filled": -8.26, "lowest_empty": -5.97}, "free_adsorbate": {"highest_filled": -7.74}, "with_the_adsorbate_on_the_mesh": {"highest_filled": -7.95, "lowest_empty": -5.79, "shares_of_those_on_the_adsorbate": [0.88, 0.01]}}, "HSE06": {"clean_slab_over_the_whole_zone": {"highest_filled": -9.12, "lowest_empty": -5.63}, "free_adsorbate": {"highest_filled": -8.37}, "with_the_adsorbate_on_the_mesh": {"highest_filled": -8.51, "lowest_empty": -5.44, "shares_of_those_on_the_adsorbate": [0.89, 0.01]}}}, "runs_below": "They are those on the slab with its adsorbate, and any that ran out of memory. The references' had like inputs, and are left out with their warnings. The first steps were stopped after six on purpose, which the DFT code can call a failure.", "run_times": ["search for poses with the learned potential PET-MAD-S 1.6.0 and D3 (146 atoms): 883 s on 16 vCPUs (Intel Xeon).", "r²SCAN+rVV10 first steps from several poses in the DFT code, 5 runs (146 atoms): 68 to 452 s each on 8 vCPUs (AMD EPYC, Intel Xeon).", "r²SCAN+rVV10 relaxation, 11 runs (146 atoms): 69 to 458 s each on 8 vCPUs (AMD EPYC, Intel Xeon).", "relaxations with a learned potential, and not DFT (146 atoms): 23 s on one shared H100.", "r²SCAN+rVV10 single point (146 atoms): 303 s on 8 vCPUs (Intel Xeon).", "rev-vdW-DF2 and RPBE single points (146 atoms): 124 s on 8 vCPUs (Intel Xeon).", "HSE06 single point (146 atoms): 728 s on 8 vCPUs (Intel Xeon).", "ωB97M-V single point (146 atoms): 2,900 s on 8 vCPUs (Intel Xeon)."]}